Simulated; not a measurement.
{"formula": "YAlO3", "space_group": "Pnma", "property": "relaxed structure and ground state", "method": {"name": "SCAN", "program": "VASP 6.6.1", "in_general": "The crystal is relaxed with density functional theory in VASP, a plane-wave PAW code, using SCAN, a meta-GGA functional, with spin. DFT starts from a learned potential's guess (PET-MAD or PET-OMat) where that lies near the starting structure, and from the starting structure too where the guess goes far. A few collinear magnetic orders are tried wherever a moment survives, and the relaxation keeps the starting symmetry unless such an order lowers it. All this is at 0 K, for perfectly ordered crystals, without zero-point energy, spin–orbit coupling, a Hubbard U or long-range dispersion forces. VASP gives the energies, forces and stresses, and our own optimiser moves the atoms and the cell, with the stress corrected for the finite cutoff."}, "values": {"volume_Å3_per_atom": 10.13, "density_g_per_cm3": 5.37, "formation_energy_eV_per_atom": -3.684, "band_gap_eV": 6.27, "least_direct_gap_eV": 6.29, "magnetic_order": "none"}, "structure": {"cell": {"a": 5.318, "b": 7.363, "c": 5.172}, "sites": [["Y", "4c", 0.0528, 0.25, 0.4883], ["Al", "4a", 0, 0, 0], ["O", "4c", 0.4789, 0.25, 0.5829], ["O", "8d", 0.2063, 0.5437, 0.7059]], "relaxed_in": "SCAN", "starting_structure": "a calculated one from the Materials Project", "before_relaxation": {"space_group": "Pnma", "cell": {"a": 5.317, "b": 7.372, "c": 5.176}, "sites": [["Y", "4c", 0.0523, 0.25, 0.4881], ["Al", "4a", 0, 0, 0], ["O", "4c", 0.4787, 0.25, 0.5832], ["O", "8d", 0.2066, 0.5439, 0.7063]]}}, "notes_on_the_results": {"notes": ["Relaxed YAlO₃: space group Pnma, 20 atoms in the primitive cell, 10.13 Å³ per atom, 5.37 g/cm³", "Neighbours: Y has 8 O at 2.25 to 2.57 Å [1 more O at 2.98 Å]. Al has 6 O (2 at 1.89, 2 at 1.90 and 2 at 1.92 Å) [AlO₆ octahedron]. O1 has 2 Al at 1.89 Å (153° apart) and 2 Y at 2.25 and 2.32 Å. O2 has 2 Al at 1.90 and 1.92 Å (152° apart) and 3 Y (1 at 2.28, 1 at 2.47 and 1 at 2.57 Å). The shortest Y–Al distance is 3.01 Å, Y–Y 3.63 Å and Al–Al 3.68 Å.", "Formation energy: −3.684 eV per atom, from hcp Y (space group P6_3/mmc, ferromagnetic in SCAN, unlike the real metal), fcc Al (space group Fm-3m) and O₂ molecules.", "Magnetism: no moments survive from a start with parallel spins.", "Band gap (SCAN): 6.27 eV, indirect, from Γ to a point near k = (0, 0, 0.13). At their nearest, the two edges' k-points lie 0.16 Å⁻¹ apart. The least direct gap is 6.29 eV, at Γ. Here k is in the reciprocal axes of the conventional cell."]}, "run_times": {"this_calculation": ["VASP, SCAN single point, 2 runs (20 atoms): 4.2 min (24 k-points, spin-polarised, light settings) and 5.3 min (96 k-points) on 4 vCPUs (AMD EPYC).", "The learned potential PET-OMat, finite-difference Hessian to precondition DFT's relaxation (20 atoms): 14 s on 4 vCPUs (Intel Xeon).", "VASP, SCAN relaxation (20 atoms, 24 k-points, 3 steps): 2.8 min on 16 vCPUs (AMD EPYC).", "VASP, SCAN single point with band energies (20 atoms, 54 k-points, bands at 92 k-points): 6.2 min on 16 vCPUs (AMD EPYC).", "Together these used 3.1 vCPU-hours."]}}